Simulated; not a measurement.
{"material": "amorphous SiO₂/largely crystalline HfO₂ with an oxide layer of 50% Nd and 50% Sc, at 3.6×10¹⁴ cations/cm²", "family": "thinner and thicker dipole layers between amorphous silica and largely crystalline hafnia", "design": {"dopant": "Sc", "codopant": "Nd", "share": 50, "cations": 4}, "added_cations_1e14_per_cm2": {"Nd": 1.81, "Sc": 1.81}, "method": "Learned potentials made this structure. NEP89 quenched the two films, and PET-MAD relaxed them, and then, with every mass set to 25 u, melted the middle of the stack at 5000 K, held it at 3200 K for 4.5 ps, cooled it to 1400 K in 9 ps and then to 100 K, and relaxed it. r²SCAN in our DFT code at 500 eV (PAW, Γ point, dipole correction) then relaxed it for up to 12 steps, towards 0.12 eV/Å. Atoms tagged 0 stayed where the potentials put them, and those tagged 2 moved as one body. The undoped stacks' and crystalline oxides' values were calculated beforehand in our DFT code, with the same PAW files. A threshold shift is the vacuum step of a blank, which is the same stack with a layer of HfO₂, less this stack's. The learned potential is poor for open 4f shells, so it melted La in place of Nd, and only the DFT relaxation tells the two apart. There Nd is trivalent, with its 4f electrons held in the core, so their levels are left out of the gap. The blank's layer has as many cations as this one. What HSE06 adds to the blank is taken from a blank with eight. No cell was tested for whether bonds still join the silica to the hafnia.", "check_against_measurements": "At this dose the method failed its check. With La, Al and Y, mean shifts from the blank were 0.165 V off, where predicting no shift gives 0.166, though the three came out in the measured order. From the stack with no layer, which wasn't the check's zero, they were 0.05 V off. The measured values were interpolated or scaled from other doses, and the other elements and quantities are unchecked at this one. No measured shift was compared for Nd. Measured with Sc alone, in other stacks: −0.05 V for a whole film of its oxide, with fixed charge taken out (Adachi et al., ECS Transactions 11(4), 157, 2007).", "limits": "There is no silicon channel, gate metal or fixed charge, and the layer was put at the interface by hand. The potentials have no explicit long-range electrostatics. PET-MAD's energies favour large dipoles more than r²SCAN's do, so it probably exaggerates differences between layers. The slab's free faces can set its gap. The melt's height is fixed by an assumed volume for each oxide, which the added thickness mostly repeats.", "note": "This is one small glass. Its step scatters from glass to glass by 0.6 to 1.2 V, depending on the layer, so only the mean of many is a prediction. A state's shares are as our DFT code divides it among the atoms, and another division would give other shares.", "caution": "Some of these results are doubtful; see the notes after them.", "zero_of_the_shifts": "The blank only adds HfO₂ to HfO₂, which should shift nothing, yet its vacuum step lies 0.21 ± 0.05 V from that of the stack with no layer, for an unknown cause. So the zero of these shifts is unsure by about that much, and those from the blank were mostly more negative than the measured ones.", "threshold_shift_of_all_cells_V": {"mean": -0.239, "standard_error": 0.07, "cells": 127, "mean_from_the_stack_with_no_layer": -0.028}, "r2SCAN": {"vacuum_step_hafnia_less_silica_eV": -1.145, "slab_gap_eV": 3.954, "highest_filled_state_shares": {"O": 0.95, "Si": 0.02, "Hf": 0.02, "Nd": 0.0, "Sc": 0.02}, "lowest_empty_state_shares": {"O": 0.39, "Si": 0.0, "Hf": 0.61, "Nd": 0.0, "Sc": 0.0}, "threshold_shift_V": -0.493, "largest_force_left_eV_per_angstrom": 0.074, "dopants": {"Nd": {"effective_coordination_number": 5.97, "oxygen_bond_angstrom": 2.385, "share_of_its_oxygens_on_Si": 0.55, "share_of_its_oxygens_on_Hf": 0.64}, "Sc": {"effective_coordination_number": 4.13, "oxygen_bond_angstrom": 2.007, "share_of_its_oxygens_on_Si": 0.6, "share_of_its_oxygens_on_Hf": 0.5}}, "Si_O_Si_bridges": 42, "oxygens_on_one_Si": 12, "O_O_bonds": 0}, "HSE06_on_that_structure": {"vacuum_step_hafnia_less_silica_eV": -1.277, "slab_gap_eV": 4.972}, "structure_from_the_learned_potentials": {"cell_angstrom": [10.5, 10.5, 27.0], "elements": "O O Si O Si O Si O O O O Si O Si O O Si O O O O O O Si O O O O Si O O O Si Si Si O O Si O O Si O Si O O Si Si O O Si O Si Si O Si Si O O O O O O O O O O O Si O O Si Si O O Hf Hf O O O Hf Hf O O O O Hf Hf O Hf O Hf Hf O O O O O O O Hf Hf O O O O O O O O O Hf Hf O O O Hf Hf O O Hf O Hf O O O O Hf O Hf Hf O Hf Hf O O O O O Hf O Hf O O O Nd O O O Nd O O O Sc Sc", "tags": "0000110011101101010100000011000010000101101100111010111101000110010010101112212211121221222121112122111121111221121212222122211122211222121212211111111111", "positions_angstrom": [[2.664, 7.051, 7.242], [5.564, 3.476, 7.713], [6.219, 0.589, 6.743], [2.446, 10.055, 8.653], [4.913, 4.334, 11.64], [7.307, 10.332, 10.17], [6.163, 3.412, 6.212], [1.375, 8.033, 5.209], [4.068, 0.686, 14.078], [3.991, 7.228, 9.497], [1.35, 7.067, 14.266], [8.824, 4.387, 7.03], [4.802, 5.995, 11.557], [5.635, 0.981, 13.885], [7.292, 1.156, 7.855], [1.498, 4.733, 13.22], [5.41, 6.345, 5.719], [0.936, 8.492, 9.931], [6.736, 7.254, 5.41], [0.806, 6.417, 11.518], [0.376, 8.959, 7.46], [8.032, 5.595, 7.71], [9.531, 3.603, 8.271], [0.558, 3.048, 8.293], [3.46, 4.846, 8.291], [6.916, 9.828, 6.008], [10.112, 1.947, 15.867], [8.739, 1.936, 10.178], [0.179, 8.973, 5.862], [4.008, 6.889, 5.025], [3.392, 2.081, 8.313], [5.607, 4.732, 5.395], [2.653, 3.88, 13.929], [7.649, 8.38, 6.2], [3.836, 6.4, 8.169], [9.908, 4.815, 5.89], [5.872, 1.86, 5.746], [10.43, 7.531, 10.766], [5.21, 6.528, 7.318], [2.87, 4.319, 15.513], [10.138, 2.382, 11.005], [7.77, 8.082, 7.811], [5.229, 7.179, 10.542], [6.646, 6.78, 9.809], [9.162, 8.438, 5.563], [3.307, 0.58, 7.691], [7.933, 6.819, 8.818], [1.778, 2.516, 14.332], [9.731, 3.161, 12.36], [0.934, 4.253, 5.784], [3.899, 3.846, 12.881], [4.21, 3.451, 8.577], [8.243, 0.746, 9.162], [5.222, 8.735, 11.041], [0.802, 9.63, 8.83], [6.343, 9.811, 11.485], [0.987, 2.714, 5.163], [4.522, 3.592, 10.204], [1.383, 4.032, 7.314], [1.86, 5.415, 5.151], [4.829, 0.07, 7.439], [0.759, 2.922, 9.898], [0.251, 1.011, 11.647], [2.594, 0.757, 6.236], [7.766, 3.491, 6.231], [5.902, 0.653, 12.266], [0.278, 0.039, 5.355], [2.464, 6.873, 5.622], [9.274, 6.947, 9.74], [0.528, 1.597, 7.544], [0.671, 6.104, 13.131], [1.073, 1.298, 6.014], [5.299, 5.032, 16.323], [2.618, 6.57, 17.582], [9.28, 5.093, 17.739], [2.618, 8.501, 21.554], [1.147, 8.504, 20.161], [6.44, 4.076, 12.008], [9.118, 8.512, 19.954], [2.62, 1.499, 21.554], [8.999, 8.505, 17.833], [10.337, 10.214, 18.288], [7.921, 4.296, 16.441], [1.472, 10.252, 21.975], [7.444, 8.979, 12.262], [2.619, 4.997, 21.552], [0.036, 3.25, 20.439], [2.152, 1.273, 16.769], [7.872, 5.002, 21.538], [3.917, 6.75, 21.924], [5.282, 6.751, 20.448], [3.697, 1.676, 17.929], [3.916, 10.25, 21.929], [7.11, 6.506, 14.631], [0.986, 10.323, 14.197], [7.896, 6.634, 17.83], [9.119, 1.501, 19.956], [7.457, 1.673, 16.924], [1.15, 5.0, 20.156], [5.28, 10.251, 20.451], [1.239, 3.179, 16.389], [6.504, 10.422, 14.77], [2.382, 8.857, 16.476], [5.052, 6.704, 18.336], [3.864, 8.505, 19.968], [8.888, 0.336, 13.439], [10.073, 8.298, 16.137], [5.114, 3.267, 18.269], [4.957, 1.448, 16.455], [6.394, 8.502, 20.155], [5.283, 3.25, 20.448], [6.23, 3.128, 16.324], [10.17, 3.184, 18.226], [6.396, 1.499, 20.162], [7.824, 10.185, 18.179], [0.037, 6.751, 20.437], [3.762, 8.327, 17.83], [9.169, 6.754, 21.906], [6.726, 10.249, 21.973], [7.871, 8.502, 21.54], [9.122, 5.003, 19.953], [6.432, 6.804, 16.436], [1.472, 3.251, 21.975], [9.167, 10.254, 21.917], [3.868, 1.498, 19.968], [0.304, 5.083, 16.364], [10.483, 1.395, 13.816], [9.728, 10.372, 9.191], [7.874, 1.5, 21.544], [0.034, 10.254, 20.441], [3.916, 3.247, 21.924], [6.341, 10.274, 16.756], [9.236, 1.315, 17.768], [6.396, 5.002, 20.154], [6.727, 3.255, 21.969], [1.474, 6.748, 21.97], [10.394, 6.829, 18.294], [9.167, 3.253, 21.91], [1.139, 7.137, 16.231], [3.868, 4.997, 19.968], [3.858, 5.0, 17.749], [1.15, 1.502, 20.159], [6.728, 6.753, 21.968], [7.572, 8.615, 16.321], [8.61, 8.34, 14.159], [4.717, 10.233, 18.295], [9.592, 6.066, 13.484], [6.21, 2.504, 14.38], [7.916, 4.448, 13.581], [2.526, 3.453, 17.985], [5.127, 8.433, 16.413], [9.881, 8.476, 11.939], [2.593, 0.043, 15.174], [9.106, 10.211, 11.607]]}, "structure_after_r2SCAN": {"cell_angstrom": [10.5, 10.5, 27.0], "elements": "O O Si O Si O Si O O O O Si O Si O O Si O O O O O O Si O O O O Si O O O Si Si Si O O Si O O Si O Si O O Si Si O O Si O Si Si O Si Si O O O O O O O O O O O Si O O Si Si O O Hf Hf O O O Hf Hf O O O O Hf Hf O Hf O Hf Hf O O O O O O O Hf Hf O O O O O O O O O Hf Hf O O O Hf Hf O O Hf O Hf O O O O Hf O Hf Hf O Hf Hf O O O O O Hf O Hf O O O Nd O O O Nd O O O Sc Sc", "tags": "0000110011101101010100000011000010000101101100111010111101000110010010101112212211121221222121112122111121111221121212222122211122211222121212211111111111", "positions_angstrom": [[2.664, 7.051, 7.242], [5.564, 3.476, 7.713], [6.219, 0.589, 6.743], [2.446, 10.055, 8.653], [5.138, 4.191, 11.563], [7.4, 10.102, 9.99], [6.163, 3.412, 6.212], [1.375, 8.033, 5.209], [4.384, 0.372, 13.824], [4.022, 7.157, 9.534], [1.729, 6.622, 13.952], [8.824, 4.387, 7.03], [4.906, 5.841, 11.551], [5.956, 0.652, 13.699], [7.292, 1.156, 7.855], [1.824, 4.352, 12.85], [5.41, 6.345, 5.719], [1.035, 8.364, 9.838], [6.736, 7.254, 5.41], [1.008, 6.1, 11.216], [0.376, 8.959, 7.46], [8.032, 5.595, 7.71], [9.531, 3.603, 8.271], [0.558, 3.048, 8.293], [3.46, 4.846, 8.291], [6.916, 9.828, 6.008], [10.495, 1.394, 15.639], [8.806, 1.815, 10.14], [0.179, 8.973, 5.862], [4.008, 6.889, 5.025], [3.392, 2.081, 8.313], [5.607, 4.732, 5.395], [2.922, 3.563, 13.724], [7.649, 8.38, 6.2], [3.836, 6.4, 8.169], [9.908, 4.815, 5.89], [5.872, 1.86, 5.746], [10.612, 7.294, 10.624], [5.21, 6.528, 7.318], [3.14, 3.987, 15.313], [10.25, 2.148, 10.934], [7.77, 8.082, 7.811], [5.28, 7.047, 10.551], [6.696, 6.708, 9.795], [9.162, 8.438, 5.563], [3.307, 0.58, 7.691], [7.964, 6.803, 8.798], [2.039, 2.209, 14.092], [9.917, 2.8, 12.367], [0.934, 4.253, 5.784], [4.258, 3.56, 12.818], [4.21, 3.451, 8.577], [8.287, 0.653, 9.113], [5.296, 8.586, 11.089], [0.848, 9.577, 8.826], [6.545, 9.568, 11.34], [0.987, 2.714, 5.163], [4.599, 3.52, 10.162], [1.383, 4.032, 7.314], [1.86, 5.415, 5.151], [4.829, 0.07, 7.439], [0.799, 2.864, 9.88], [0.417, 0.739, 11.419], [2.594, 0.757, 6.236], [7.766, 3.491, 6.231], [6.272, 0.459, 12.09], [0.278, 0.039, 5.355], [2.464, 6.873, 5.622], [9.351, 6.862, 9.657], [0.528, 1.597, 7.544], [0.968, 5.713, 12.829], [1.073, 1.298, 6.014], [5.677, 4.53, 16.023], [2.978, 6.07, 17.293], [9.648, 4.59, 17.418], [3.018, 7.968, 21.226], [1.547, 7.971, 19.832], [6.692, 3.97, 11.786], [9.518, 7.979, 19.625], [3.02, 0.966, 21.225], [9.378, 7.986, 17.503], [10.736, 9.669, 17.964], [8.319, 3.82, 16.081], [1.872, 9.72, 21.647], [7.668, 8.668, 12.013], [3.019, 4.464, 21.223], [0.435, 2.718, 20.11], [2.561, 0.759, 16.423], [8.272, 4.47, 21.21], [4.317, 6.217, 21.596], [5.682, 6.219, 20.12], [4.078, 1.16, 17.609], [4.315, 9.718, 21.601], [7.396, 6.086, 14.327], [1.442, 9.922, 13.833], [8.27, 6.127, 17.506], [9.518, 0.969, 19.628], [7.846, 1.184, 16.676], [1.55, 4.467, 19.827], [5.679, 9.718, 20.123], [1.581, 2.678, 16.154], [6.804, 10.012, 14.504], [2.723, 8.327, 16.182], [5.425, 6.198, 18.002], [4.264, 7.972, 19.64], [9.254, -0.16, 13.338], [10.409, 7.765, 15.777], [5.497, 2.768, 17.964], [5.355, 0.972, 16.162], [6.794, 7.97, 19.827], [5.683, 2.718, 20.12], [6.633, 2.66, 16.106], [10.569, 2.677, 17.913], [6.796, 0.967, 19.833], [8.222, 9.671, 17.885], [0.437, 6.219, 20.109], [4.125, 7.81, 17.514], [9.569, 6.222, 21.578], [7.126, 9.717, 21.645], [8.271, 7.97, 21.212], [9.522, 4.471, 19.625], [6.765, 6.337, 16.149], [1.872, 2.719, 21.647], [9.567, 9.722, 21.588], [4.268, 0.966, 19.639], [0.637, 4.576, 16.049], [10.842, 0.95, 13.608], [9.791, 10.287, 9.166], [8.273, 0.968, 21.216], [0.434, 9.722, 20.113], [4.316, 2.714, 21.596], [6.714, 9.795, 16.477], [9.624, 0.776, 17.482], [6.796, 4.47, 19.826], [7.127, 2.722, 21.641], [1.874, 6.216, 21.641], [10.776, 6.319, 17.957], [9.566, 2.72, 21.581], [1.491, 6.622, 15.915], [4.268, 4.465, 19.64], [4.197, 4.494, 17.402], [1.55, 0.97, 19.831], [7.128, 6.221, 21.64], [7.91, 8.132, 16.034], [8.868, 7.86, 13.884], [5.111, 9.716, 17.974], [9.903, 5.678, 13.245], [6.589, 2.142, 14.156], [8.176, 4.079, 13.397], [2.915, 2.918, 17.702], [5.458, 7.95, 16.078], [10.139, 8.153, 11.89], [3.001, -0.53, 14.872], [9.301, 9.861, 11.462]]}, "notes_on_the_results": {"known_limit": "Where our DFT code holds a lanthanide's 4f shell in the core, it uses pslibrary's PAW files with an added f projector. That projector was set by agreement with VASP, so a repeat in VASP isn't wholly independent. "}, "run_times": ["melt and quench of 2 cells with the learned potential PET-MAD, 64 runs (154 atoms): 2,997 to 4,966 s each on 4 vCPUs (AMD EPYC, Intel Xeon).", "r²SCAN relaxation in our DFT code, 128 runs (154 atoms): 98 to 805 s each on 16 vCPUs (AMD EPYC, Intel Xeon).", "HSE06 single point in our DFT code, 4 runs (154 atoms): 372 to 585 s each on 16 vCPUs (AMD EPYC)."]}